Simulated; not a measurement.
{"formula": "Tl5PaS5", "space_group": "C2/m", "property": "effective masses", "method": {"name": "r²SCAN+rVV10 without spin–orbit coupling or phonons, as the bare bands' conductivity masses, averaged over each edge's carriers at 300 K", "program": "The DFT code and BoltzTraP2 26.3.1", "known_error": "We have no test on f bands, whose masses depend strongly on the functional."}, "notes": ["A carrier's mass is the harmonic mean over directions.", "The distance to the next band is the least at one k-point, among the states within 0.1 eV of the edge.", "In reality an actinide's 5f bands are much changed by spin–orbit coupling and by correlation, which are left out, so the figures for any edge that is made of them are only a rough guide.", "Coordinates of k are in the reciprocal axes of the conventional cell.", "The remaining notes are on the crystal's structure and ground state.", "Few compounds of Pa have been made, so a missing competing phase is likelier than usual.", "The gap in r²SCAN+rVV10 is typically 20 to 30% too narrow, by our tests.", "With spin–orbit coupling a gap in r²SCAN+rVV10 is usually too narrow, so it needn't be nearer the real one than the gap without."], "structure": {"cell": {"a": 13.668, "b": 5.731, "c": 8.911, "beta": 114.21}, "sites": [["Tl", "2a", 0, 0, 0], ["Tl", "4i", 0.2941, 0, 0.1932], ["Tl", "4i", 0.3552, 0, 0.7083], ["Pa", "2c", 0, 0, 0.5], ["S", "2d", 0, 0.5, 0.5], ["S", "4i", 0.1358, 0, 0.802], ["S", "4i", 0.1587, 0, 0.4073]], "relaxed_in": "r²SCAN+rVV10", "starting_structure": "a calculated one from the Alexandria database"}, "values": {"electron_mass_mₑ": 1.1, "electron_masses_by_direction_mₑ": {"along b": 0.75, "at 4° from c": 1.1, "at 4° from the normal to the bc plane": 2.0}, "electron_density_of_states_mass_mₑ": 2.3, "effective_density_of_conduction_states_at_300_K_per_cm3": 9e+19, "conduction_bottom_at": "near k = (0.19, 0.24, 0.09)", "distance_to_the_next_conduction_band_eV": 0.23, "hole_mass_mₑ": 1.3, "hole_masses_by_direction_mₑ": {"along b": 0.76, "at 3° from c": 1.2, "at 3° from the normal to the bc plane": 9.3}, "hole_density_of_states_mass_mₑ": 3.9, "effective_density_of_valence_states_at_300_K_per_cm3": 1.9e+20, "valence_top_at": "zone-boundary point k = (0.5, 0.5, 0)", "distance_to_the_next_valence_band_eV": 0.02}, "ground_state": {"method": "r²SCAN+rVV10", "program": "dft", "energy_above_hull_meV_per_atom": 21, "magnetic_order": "none"}, "run_times": {"this_property": ["r²SCAN+rVV10 single point with band energies, 6 runs (11 atoms, 36 k-points): from 11 s (bands at 58 k-points) to 41 s (bands at 320 k-points) on 16 vCPUs (Intel Xeon), summing to 2.2 min.", "r²SCAN+rVV10 single point with band energies (11 atoms, 36 k-points, bands at 1 k-point): 13 s on 4 vCPUs (Intel Xeon).", "BoltzTraP2, band interpolation and Boltzmann transport (11 atoms, 7 bands, 623 irreducible k-points): 41 s on 4 vCPUs (AMD EPYC).", "Together these used 40 vCPU-minutes."]}}